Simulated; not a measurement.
{"formula": "SrMgIn3", "space_group": "I-4m2", "property": "vacancy", "of": {"defect": "Mg vacancy", "charge": 0}, "method": {"name": "r²SCAN supercell, relaxed in a fixed cell", "program": "dft", "known_error": "In 25 pure metals the vacancy's energy was 0.3 eV from the measured one on average and up to 1.1 eV off; no alloy or metallic compound was checked, and of magnetic compounds only two oxides, whose O vacancies were 0.3 and 0.9 eV too high."}, "notes": ["It is in a supercell of 50 atoms that repeats every 10.5 Å.", "Its cell was run without spin, so no moment was looked for.", "In the compound the chemical potential of Mg is at most its element's, and wherever it is lower, the vacancy costs less by as much."], "caution": "The crystal's structure or ground state is in some doubt; see the notes after the results.", "structure": {"cell": {"a": 4.697, "c": 12.68}, "sites": [["Sr", "2a", 0, 0, 0], ["Mg", "2c", 0, 0.5, 0.25], ["In", "2d", 0, 0.5, 0.75], ["In", "4e", 0, 0, 0.389]], "relaxed_in": "r²SCAN", "starting_structure": "a calculated one from the Materials Project"}, "values": {"formation_energy_with_its_atom_put_in_its_element_eV": 0.75, "the_same_with_no_atom_moved_eV": 1.04, "element_as": "hcp Mg (space group P6_3/mmc)", "change_of_net_moment_muB": null}, "ground_state": {"method": "r²SCAN", "program": "dft", "energy_above_hull_meV_per_atom": 0, "magnetic_order": "none"}, "notes_on_the_results": {"notes": ["Relaxing moves the nearest atoms: 8 In by between 0.51 Å inwards and 0.01 Å outwards.", "A learned potential (PET-OMat) gave DFT its first guess, and found no other low minimum by pushing the atoms around this vacancy. From the undistorted crystal, DFT reached the same energy.", "The remaining notes are on the crystal's structure and ground state.", "Learned potentials relaxed some other structures of this formula and put them higher, and DFT didn't calculate them, so one may still be lower."]}, "run_times": {"this_property": ["The learned potential PET-OMat, relaxations of a supercell with a vacancy (49 atoms, 1 defect position): 36 s on 16 vCPUs (AMD EPYC).", "r²SCAN relaxation in a fixed cell, 3 runs (12 k-points): from 41 s (50 atoms, 4 steps) to 64 s (49 atoms, 7 steps) on 16 vCPUs (AMD EPYC), summing to 2.5 min.", "r²SCAN single point, 3 runs: from 19 s (5 atoms, 1,200 k-points) to 3.4 min (49 atoms, 120 k-points) on 16 vCPUs (AMD EPYC), summing to 4.1 min.", "r²SCAN single point (5 atoms, 120 k-points): 10 s on 4 vCPUs (AMD EPYC).", "Together these used 2.0 vCPU-hours.", "Its runs, timed or not, include those on the perfect crystal, but not any shared ones behind its element's energy."]}}